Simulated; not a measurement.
{"formula": "Tl2PbI4", "space_group": "C2/m", "property": "refractive index and optical absorption", "method": {"name": "r²SCAN+rVV10 by independent particles, moved to HSE06's gap, without excitons, local fields, phonons or spin–orbit coupling", "program": "dft", "known_error": "In our tests on 54 crystals with direct gaps over 1.2 eV, it missed the refractive index measured below the gap by 3% on average, while Abbe numbers were about a quarter too high, and absorption near the edge was often only half the measured."}, "notes": ["If p, d or f levels of Tl, Pb and I form a band edge, spin–orbit coupling mixes them, which can shrink the spread between polarisations.", "The onsets share the error of HSE06's gap. In our tests on ten halides of Tl or Pb, HSE06 without spin–orbit coupling missed the measured gap by 0.3 eV on average, either way.", "If this is a halide perovskite, its gap with the coupling is far too narrow: in our tests by 0.5 eV with germanium, and in static cubic cells by 1.1 to 2.1 with tin and 1.5 with lead.", "Coordinates of k are in the reciprocal axes of the conventional cell.", "The remaining notes are on the crystal's structure and ground state.", "Without spin–orbit coupling, the gap in r²SCAN+rVV10 of a halide of Tl or Pb is typically about 10% too narrow.", "With spin–orbit coupling a gap in r²SCAN+rVV10 is usually too narrow, so it needn't be nearer the real one than the gap without."], "caution": "Some of these results are doubtful; see the notes after them.", "values": {"refractive_index_at_long_wavelengths": 2.5, "electronic_permittivity": 6.25, "refractive_index_at_589_nm": 2.74, "refractive_index_at_589_nm_by_polarisation": {"at 6° from a": 2.67, "along b": 2.76, "nearly perpendicular to the ab plane": 2.79}, "birefringence_at_long_wavelengths": 0.088, "birefringence_at_589_nm": 0.114, "abbe_number": null, "onset_of_direct_absorption_at_1_per_μm_eV": 2.77, "onset_above_band_gap_eV": 0.45, "onset_of_direct_absorption_at_10_per_μm_eV": 3.27, "direct_absorption_at_589_nm_per_μm": 0, "efficiency_of_an_ideal_solar_cell_0.5_μm_thick_by_direct_absorption_percent": 9.3}, "structure": {"cell": {"a": 14.821, "b": 4.631, "c": 9.834, "beta": 121.97}, "sites": [["Tl", "4i", 0.3734, 0, 0.3161], ["Pb", "2a", 0, 0, 0], ["I", "4i", 0.0723, 0, 0.3686], ["I", "4i", 0.3281, 0, 0.9217]], "relaxed_in": "r²SCAN+rVV10", "starting_structure": "a calculated one from the Alexandria database"}, "ground_state": {"method": "r²SCAN+rVV10", "program": "dft", "energy_above_hull_meV_per_atom": 22, "magnetic_order": "none"}, "notes_on_the_results": {"notes": ["Every transition is moved up by 0.25 eV, which makes the least direct gap 2.32 eV, as in HSE06. That is also its band gap.", "The transition across r²SCAN+rVV10's least direct gap, at the zone-boundary point k = (1, 0, −0.5), is allowed: its Kane energy 2|p|²/m is 1.50 eV, as a mean over polarisations.", "Direct absorption that is under 1 per μm, but can still matter in a thick piece, begins at the least direct gap of 2.32 eV.", "Some polarisation reaches 1 per μm at 2.40 eV, and at 2.99 eV all of them do, a spread of 0.59 eV. The first polarisation lies at 49° from a and the last at 9° from c, 82° apart.", "Up to 9 eV, the mean ε₂, smoothed by 0.1 eV, has a peak of 13 at 4.2 eV.", "The mean index rises by 0.2352 from 656 to 486 nm, for an Abbe number of 7.4, which doesn't count, since the crystal absorbs at or near those wavelengths.", "Sunlight (AM1.5G) offers 8.7 mA/cm² above the band gap of 2.32 eV, of which a film 500 nm thick on a mirror, with no reflection at its front, absorbs 5.0. With only the radiative loss of a perfect absorber with that gap, a film's efficiency would be 9.3%.", "Spin–orbit coupling, which is left out, narrows the least direct gap by 0.55 eV, and may move the onsets by as much. The absorption at 589 nm could then be much stronger. A solar cell's efficiency could be far from this one.", "The remaining notes are on the crystal's structure and ground state.", "The crystal's relaxation moved far from the starting structure."]}, "run_times": {"this_property": ["HSE06 single point with band energies (7 atoms, 36 k-points, bands at 5 k-points): 24 s on 16 vCPUs (Intel Xeon).", "r²SCAN+rVV10 single point with independent-particle optics (7 atoms, 60 k-points, 102 bands, k·p interpolation between the k-points): 86 s on 4 vCPUs (Intel Xeon).", "r²SCAN+rVV10 single point with independent-particle optics (7 atoms, 60 k-points, 1 k-point for the optics, 16 empty bands): 45 s on 4 vCPUs (Intel Xeon).", "Together these used 15 vCPU-minutes."]}}